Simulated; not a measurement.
{"formula": "CuPdF5", "space_group": "C2/c", "property": "magnetic ground state among collinear orders", "method": {"name": "r²SCAN+rVV10", "program": "dft", "known_error": "On oxides and halides that come out as metals without a U in our tests, it told rightly whether a magnet has a net moment or is an antiferromagnet in 25 of 44, and gave moments to 32 of 38 that have no magnetic order. Its competing phases and elements may have used any of our builds. Put on one zero, their energies agreed within 0.13 meV per atom in nine of ten, but about one magnetic run in fifty ended in another state."}, "notes": ["The moments are spins alone, and a site's is that within a sphere whose radius is about 0.4 of its atom's shortest bond.", "A label such as F1 counts that element's sites, in the structure's order.", "Without a U, r²SCAN+rVV10 can turn an insulating oxide or halide with moments into a metal.", "r²SCAN+rVV10 can give a metal moments that are too large, or that the real one lacks, and can choose the wrong order."], "caution": "Some of these results are doubtful; see the notes after them.", "structure": {"cell": {"a": 5.427, "b": 8.877, "c": 7.184, "beta": 92.71}, "sites": [["Cu", "4a", 0, 0, 0], ["Pd", "4e", 0, 0.3685, 0.25], ["F", "4e", 0, 0.1139, 0.25], ["F", "8f", 0.1783, 0.3902, 0.0208], ["F", "8f", 0.1767, 0.1518, 0.6217]], "relaxed_in": "r²SCAN+rVV10", "starting_structure": "a calculated one from the Alexandria database"}, "values": {"magnetic_order": "ferromagnetic", "kind_of_order_is_decided_in_this_method": false, "net_moment_μB_per_formula_unit": 2.0, "magnetisation_T": 0.27, "site_moments_μB": {"Cu": 0.88, "Pd": 0.48, "F1": 0.2, "F2": 0.06, "F3": 0.09}, "spin_polarisation_at_fermi_level_percent": -100, "whole_band_gap_of_the_insulating_spin_eV": 1.83, "list_of_orders": [{"order": "parallel spins", "energy_meV_per_magnetic_atom": 0}, {"order": "spins opposed in half of the Cu–Pd pairs at 3.39 Å, half at 3.52 Å and none of the Cu–Cu pairs at 3.59 Å", "energy_meV_per_magnetic_atom": 6.6}, {"order": "spins opposed in half of the Cu–Pd pairs at 3.39 Å, none at 3.52 Å and half of the Cu–Cu pairs at 3.59 Å", "energy_meV_per_magnetic_atom": 9.6}, {"order": "spins opposed in all of the Cu–Pd pairs at 3.39 Å, all at 3.52 Å and none of the Cu–Cu pairs at 3.59 Å", "energy_meV_per_magnetic_atom": 12.1}, {"order": "Cu opposed to Pd (spins opposed in all of the Cu–Pd pairs at 3.39 Å, all at 3.52 Å and none of the Cu–Cu pairs at 3.59 Å)", "energy_meV_per_magnetic_atom": 46}]}, "ground_state": {"method": "r²SCAN+rVV10", "program": "dft", "energy_above_hull_meV_per_atom": 101}, "notes_on_the_results": {"notes": ["By their coarse meshes of k-points, the list's energies can be several meV off.", "The polarisation is averaged over about 0.1 eV, and is negative since it favours the minority spin.", "The crystal's strongest bonds, judged by their lengths, formed layers before its relaxation, and now form a three-dimensional network.", "The magnetic order is undecided, since the lowest states are too close to rank with confidence. One of them has opposed spins and no net moment, and the values are for another.", "This is the lowest state found from 16 collinear starts. The list's distances and energies, per Cu or Pd atom, are from rougher runs with fewer k-points, on the structure relaxed from parallel spins. With the two compared states relaxed and with the full k-points, the best other state lies 0.8 meV per Cu or Pd atom higher. The gap depends on the order: in r²SCAN+rVV10 and on the same k-points, another state, with opposed spins and no net moment, has a gap of 0.26 eV. The list leaves out further states, from +19.1 up.", "The best other state, which lay at +6.6 meV per Cu or Pd atom in the rougher runs, has relaxed into a structure that differs from the ground state's by a strain of up to 2.0% and shifts of up to 0.08 Å. A start with parallel spins that is relaxed from there reaches no clearly lower form.", "It is a half-metal, with its gap in the majority spin."]}}